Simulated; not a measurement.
{"formula": "KCdPuBr6", "space_group": "P-31c", "property": "orbital make-up of the electronic states", "method": {"name": "r²SCAN+U (U = 1 eV on Pu), with Löwdin's projections of the states", "program": "dft", "known_error": "We haven't tested it with a U on an f shell, and without a U another choice of orbitals often changes a share by 10 to 60% of itself, and typically moves a centre by 0.1 eV, or by 0.3 for an early metal's d and 0.7 for a metal's p."}, "notes": ["The DFT code projects the states on free atoms' orbitals, made orthogonal by Löwdin's method, and our own script averages over energy, so counts and shares are approximate.", "A shell's centre is the mean energy of the middle 80% of its filled states, over all its element's atoms, and its marks are the means around their 10% and 90% points. Its count includes its share of the bonds, so a formally empty shell has one too.", "In our tests against measurement (in arXiv:1505.05245 and arXiv:2007.11150), r²SCAN put the d states of Zn and Cd 1.6 to 3.2 eV too high.", "Energies are from the valence-band top, and states are counted down to −12 eV, or −17 for K 3p, Cd 4d, Pu 6d and Br 4p. A shell may have gaps between its marks, so its centre is a mean and needn't be a level. Weight in a distant band can pull a mark far out, and the centre too.", "The U lowers the filled states of the shell that it acts on and raises the empty ones, so these figures depend on its size.", "In reality the 5f states of Pu are much changed by spin–orbit coupling and by correlation, which are left out, so their figures are only a rough guide.", "The shares of the highest filled and the lowest empty state are means over any states that are degenerate with them. Those within 0.3 eV can differ, since a flatter band nearby can outweigh that state.", "The rest of the states lies in shells that aren't named, such as most elements' outer s, or in no orbital, as between the atoms. Most metals' empty p shells aren't projected on, so their neighbours' counts and shares take in part of that weight.", "The d shell of Pu is wide enough to take in part of the neighbours' states, so its weight in the filled states can be too high.", "These states are calculated without spin–orbit coupling, which would split Br 4p.", "The remaining notes are on the crystal's structure and ground state.", "With spin–orbit coupling a gap in r²SCAN+U is usually too narrow, so it needn't be nearer the real one than the gap without.", "r²SCAN+U can choose the wrong magnetic order, or give one to a crystal that really has none."], "caution": "The crystal's structure or ground state is in some doubt; see the notes after the results.", "structure": {"cell": {"a": 7.335, "c": 14.202}, "sites": [["K", "2b", 0, 0, 0], ["Cd", "2c", "1/3", "2/3", 0.25], ["Pu", "2d", "2/3", "1/3", 0.25], ["Br", "12i", 0.0106, 0.3705, 0.1359]], "relaxed_in": "r²SCAN+U (U = 1 eV on Pu)", "starting_structure": "a calculated one from the Alexandria database"}, "values": {"filled_shells": {"K 3p": {"electrons_per_atom": 6.0, "centre_eV": -12.71, "lower_mark_eV": -12.7, "upper_mark_eV": -12.7}, "Cd 4d": {"electrons_per_atom": 10.0, "centre_eV": -7.74, "lower_mark_eV": -7.8, "upper_mark_eV": -7.7}, "Pu 6d": {"electrons_per_atom": 1.8, "centre_eV": null, "lower_mark_eV": null, "upper_mark_eV": -1.6}, "Pu 5f": {"electrons_per_atom": 5.2, "centre_eV": -0.58, "lower_mark_eV": -1.9, "upper_mark_eV": 0.0}, "Br 4p": {"electrons_per_atom": 5.5, "centre_eV": -1.95, "lower_mark_eV": -3.2, "upper_mark_eV": -1.1}}, "shares_within_0.3_eV_of_the_valence_band_top_percent": {"Pu 5f": 87, "Br 4p": 12, "the rest": 1}, "shares_within_0.3_eV_of_the_conduction_band_bottom_percent": {"Pu 5f": 92, "Br 4p": 6, "the rest": 1}, "shares_of_the_highest_filled_state_percent": {"Pu 5f": 93, "Br 4p": 6, "the rest": 1}, "shares_of_the_lowest_empty_state_percent": {"Pu 5f": 93, "Br 4p": 4, "Pu 6d": 1, "the rest": 2}, "other_spins_edge_below_the_valence_band_top_eV": 1.04, "other_spins_edge_above_the_conduction_band_bottom_eV": 1.15, "top_and_bottom_have_opposite_spins": false}, "ground_state": {"method": "r²SCAN+U", "program": "dft", "energy_above_hull_meV_per_atom": 23, "magnetic_order": "ferromagnetic", "kind_of_order_is_decided_in_this_method": false}, "notes_on_the_results": {"notes": ["Part of Pu 6d lies far down, among the s bands, which pull its lower mark down to −14.2 eV, and can pull its centre too, which comes out at −4.75 eV, so neither is given as a value.", "The highest energy at which K 3p holds most of the states is −12.68 eV, and the next band begins 4.85 eV above that.", "The remaining notes are on the crystal's structure and ground state.", "The ground state's moments on plutonium are the spins alone, without the orbital moments that spin–orbit coupling brings. The real moments on plutonium, and their order, may be quite different, or they may vanish.", "The magnetic order is undecided, since the lowest states are too close to rank with confidence. The spins lie 7.3 Å or more apart and hardly couple, so they would be paramagnetic at all but the lowest temperatures.", "An order of the f orbitals strains the crystal by up to 0.2% and shifts atoms by up to 0.02 Å, which is averaged out in the structure that is given.", "The electrons with a U may settle in several states, and this is the lowest that a search found in this cell."]}, "run_times": {"this_property": ["r²SCAN+U single point with density of states (18 atoms, 48 k-points, 324-point k-mesh for the density of states, spin-polarised): 3.9 min on 16 vCPUs (Intel Xeon)."]}}